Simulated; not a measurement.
{"formula": "MgV2O2F6", "space_group": "P1", "property": "a calculation that gave no result", "of": {"calculation": "magnetocrystalline anisotropy", "settings": {"functional": "r2SCAN", "self-consistent": false}}, "method": {"name": "magnetocrystalline anisotropy, for the crystal as relaxed in r²SCAN+U (U = 1 eV on V)", "program": "dft"}, "notes": ["The remaining notes are on the crystal's structure and ground state.", "In our tests on five chlorides and bromides, the gap in r²SCAN with a U was up to 1.5 eV too narrow. We have tested no fluoride, whose gap may be several eV too narrow.", "r²SCAN+U can choose the wrong magnetic order, or give one to a crystal that really has none.", "A U can give moments to a compound with one d electron that really has none, as it does the metal SrVO₃, and VO₂, whose ions really pair."], "caution": "The crystal's structure or ground state is in some doubt; see the notes after the results.", "structure": {"cell": {"a": 5.209, "b": 5.329, "c": 5.935, "alpha": 64.81, "beta": 88.24, "gamma": 87.64}, "sites": [["Mg", "1a", 0, 0, 0], ["V", "1a", 0.3053, 0.0423, 0.4454], ["V", "1a", 0.7889, 0.498, 0.435], ["O", "1a", 0.5473, 0.2232, 0.4561], ["O", "1a", 1.043, 0.3281, 0.3895], ["F", "1a", -0.0245, 0.8328, 0.3881], ["F", "1a", 0.1847, 0.8766, 0.7798], ["F", "1a", 0.3009, 0.1269, 0.1005], ["F", "1a", 0.4818, 0.6966, 0.5032], ["F", "1a", 0.7285, 0.731, 0.0929], ["F", "1a", 0.8267, 0.3346, 0.7902]], "relaxed_in": "r²SCAN+U (U = 1 eV on V)", "starting_structure": "a calculated one from the Materials Project"}, "ground_state": {"method": "r²SCAN+U", "program": "dft", "energy_above_hull_meV_per_atom": 73, "magnetic_order": "ferromagnetic", "kind_of_order_is_decided_in_this_method": false}, "notes_on_the_results": {"notes": ["The anisotropy is not settled, since second variation couldn't be solved, and self-consistent runs alone aren't made for an order of so low a symmetry. The finest k-mesh has 120 points, with a smearing of 0.05 eV.", "The remaining notes are on the crystal's structure and ground state.", "The crystal's relaxation moved far from the starting structure.", "Another structure of this formula, one from the Materials Project in space group P1 too but with its atoms arranged differently, lies 11 meV per atom below the crystal.", "The magnetic order is undecided, since the lowest states are too close to rank with confidence."]}, "run_times": {"this_calculation": ["r²SCAN single point with force-theorem magnetic anisotropy, stopped by an error (11 atoms, 72 k-points, spin-polarised): 40 s on 16 vCPUs (AMD EPYC).", "r²SCAN single point (11 atoms, 72 k-points, spin-polarised): 42 s on 4 vCPUs (AMD EPYC).", "r²SCAN single point (11 atoms, 120 k-points, spin-polarised): 21 s on 16 vCPUs (AMD EPYC).", "pymatgen, Ewald sums of magnetic dipoles: 2 s on 4 vCPUs (AMD EPYC).", "Together these used 19 vCPU-minutes."]}}